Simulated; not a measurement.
{"formula": "CaCd2ZnO4", "space_group": "P2/m", "property": "relaxed structure and formation energy", "method": {"name": "r²SCAN", "program": "dft", "known_error": "On oxides and halides in our tests, it missed measured formation enthalpies by 0.07 eV per atom and volumes by 1% on average. Its competing phases and elements may have used any of our builds. Put on one zero, their energies agreed within 0.13 meV per atom in nine of ten, but about one magnetic run in fifty ended in another state."}, "notes": ["A learned potential took the relaxation's first steps, and DFT finished it. No distortion of lower symmetry was looked for, except any that an order of spins or orbitals brings, so the crystal may be unstable against one.", "The hull is built from a list of measured and predicted phases of these elements, in the same method. Most of those were relaxed by a learned potential and then loosely by DFT, which in a few left the potential's cell as it was.", "A label such as Cd1 counts that element's sites, in the structure's order.", "The formation energy is relative to fcc Ca, hcp Cd, hcp Zn and O₂ molecules.", "Our list of phases has no other structure of this formula, so none was compared.", "The gap of an oxide of Zn, Cd, In or tetravalent Sn in r²SCAN is often half the real one."], "structure": {"cell": {"a": 5.594, "b": 3.32, "c": 5.652, "beta": 108.84}, "sites": [["Ca", "1a", 0, 0, 0], ["Cd", "1f", 0, 0.5, 0.5], ["Cd", "1g", 0.5, 0, 0.5], ["Zn", "1e", 0.5, 0.5, 0], ["O", "2m", 0.2509, 0, 0.7484], ["O", "2n", 0.273, 0.5, 0.2233]], "relaxed_in": "r²SCAN", "before_relaxation": {"source": "a calculated one from the Alexandria database", "space_group": "P2/m", "cell": {"a": 5.668, "b": 3.387, "c": 5.734, "beta": 108.31}, "sites": [["Ca", "1a", 0, 0, 0], ["Cd", "1f", 0, 0.5, 0.5], ["Cd", "1g", 0.5, 0, 0.5], ["Zn", "1e", 0.5, 0.5, 0], ["O", "2m", 0.2441, 0, 0.7415], ["O", "2n", 0.2755, 0.5, 0.2161]]}}, "values": {"formation_energy_eV_per_atom": -1.776, "energy_above_hull_meV_per_atom": 78, "cohesive_energy_eV_per_atom": 3.91, "band_gap_eV": 1.2, "gap_is_direct": false, "least_direct_gap_eV": 1.35, "density_g_per_cm3": 6.59, "volume_Å3_per_atom": 12.42, "magnetic_order": "none", "dimensions_of_bonding": 3, "is_polar": false, "nearest_neighbours_Å": {"Zn–O": 2.06, "Cd–O": 2.28, "Ca–O": 2.3}, "neighbours": {"Ca": "6 O (2 at 2.30 and 4 at 2.33 Å) [CaO₆ octahedron, angles 85 to 95°]", "Cd1": "6 O (4 at 2.33 and 2 at 2.51 Å) [CdO₆ octahedron]", "Cd2": "6 O (2 at 2.28 and 4 at 2.35 Å) [CdO₆ octahedron, angles 84 to 96°]", "Zn": "6 O (2 at 2.06 and 4 at 2.33 Å, the nearest two 180° apart) [ZnO₆ octahedron, uneven bonds]", "O1": "3 Cd (1 at 2.28 and 2 at 2.33 Å), 1 Ca at 2.30 Å and 2 Zn at 2.33 Å", "O2": "1 Zn at 2.06 Å, 2 Ca at 2.33 Å and 3 Cd (2 at 2.35 and 1 at 2.51 Å)"}, "shortest_distances_of_other_pairs_Å": {"Ca–Zn": 3.25, "Cd–Cd": 3.25, "Ca–Cd": 3.27, "Cd–Zn": 3.27, "Ca–Ca": 3.32, "Zn–Zn": 3.32}, "lowest_mixture_of_other_formulas": [{"formula": "CaCd2O3", "space_group": "Immm", "share_of_atoms": 0.75, "formation_energy_eV_per_atom": -1.926, "structure_is_from": "Alexandria"}, {"formula": "ZnO", "space_group": "P6_3mc", "share_of_atoms": 0.25, "formation_energy_eV_per_atom": -1.636, "structure_is_from": "the Materials Project"}], "energy_above_that_mixture_meV_per_atom": 78}, "notes_on_the_results": {"notes": ["Through its 6 O, Ca shares edges with 2 Ca, 6 Cd and 4 Zn, and corners with 6 Cd. Through its 6 O, Cd1 shares edges with 4 Ca, 6 Cd and 2 Zn, and corners with 6 Zn. Through its 6 O, Cd2 shares edges with 2 Ca, 6 Cd and 4 Zn, and corners with 6 Ca. Through its 6 O, Zn shares edges with 4 Ca, 6 Cd and 2 Zn, and corners with 6 Cd.", "No moments survive from a start with parallel spins.", "The band gap is indirect, from a point near k = (0.26, 0.2, 0.24) to Γ. The least direct gap lies at Γ. Here k is in the reciprocal axes of the conventional cell."]}, "run_times": {"relaxation_and_ground_state": ["The learned potential PET-MAD, first guess at the structure, which DFT may not use (8 atoms): 19 s on 4 vCPUs (AMD EPYC).", "r²SCAN single point, 2 runs (8 atoms): 10 s (96 k-points, spin-polarised) and 14 s (384 k-points) on 4 vCPUs (Intel Xeon).", "r²SCAN relaxation (8 atoms, 96 k-points, 5 steps): 14 s on 4 vCPUs (Intel Xeon).", "r²SCAN single point with band energies, 3 runs (8 atoms, 96 k-points): from 8 s (bands at 15 k-points) to 14 s (bands at 192 k-points) on 4 vCPUs (Intel Xeon), summing to 32 s.", "Together these used 5.9 vCPU-minutes."]}}